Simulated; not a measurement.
{"formula": "FeNi9Ga2", "space_group": "P4/mmm", "property": "magnetic moments under pressure", "method": {"name": "r²SCAN, from cells of slightly less and more volume with the shape and atoms relaxed, at 0 K", "program": "dft", "known_error": "In our tests of r²SCAN on three strongly magnetic metals, the net moment's fall with pressure was within 12% of the measured one in two of them, but three times too small in YFe₂, and in 29 crystals whose d ln m/d ln V was 1 or more, another meta-GGA found no magnetic order in half, and typically differed by a factor of two in the rest."}, "notes": ["The remaining notes are on the crystal's structure and ground state.", "r²SCAN can give a metal moments that are too large, or that the real one lacks, and can choose the wrong order."], "values": {"log_moment_slope_with_log_volume": 0.66, "hydrostatic_bulk_modulus_GPa": 205}, "structure": {"cell": {"a": 3.534, "c": 10.573}, "sites": [["Fe", "1a", 0, 0, 0], ["Ni", "1c", 0.5, 0.5, 0], ["Ni", "2e", 0, 0.5, 0.5], ["Ni", "2h", 0.5, 0.5, 0.3327], ["Ni", "4i", 0, 0.5, 0.1633], ["Ga", "2g", 0, 0, 0.3329]], "relaxed_in": "r²SCAN", "starting_structure": "a calculated one from the Materials Project"}, "ground_state": {"method": "r²SCAN", "program": "dft", "energy_above_hull_meV_per_atom": 0, "magnetic_order": "ferromagnetic"}, "notes_on_the_results": {"notes": ["With 2% less and more volume (steps of 0.02 in ln V), and the shape and atoms relaxed, in the same magnetic order, the pressure changes by +4.29 and −3.90 GPa, which is a bulk modulus of 205 GPa. Each 1% of volume changes a by 0.33% and c by 0.33%.", "The integral of the spin density's size, which is 0.77 μB per atom, changes by −1.34% when squeezed and by +1.31% when stretched, so d ln m/d ln V is 0.66. The net moment changes by −0.074 and +0.069 μB per formula unit."]}, "run_times": {"this_property": ["r²SCAN relaxation in a fixed cell, 7 runs (12 atoms, 726 k-points, spin-polarised): from 27 s (1 step) to 82 s (3 steps) on 16 vCPUs (Intel Xeon), summing to 4.5 min."]}}